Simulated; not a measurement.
{"formula": "ScBO3", "space_group": "R-3c", "property": "pair of antisites", "of": {"defect": "B and Sc on each other's sites", "ends_as": "another defect, in which an exchanged atom lies far from the site that it was given", "charge": 0}, "method": {"name": "r²SCAN supercell, relaxed in a fixed cell", "program": "dft", "known_error": "It wasn't checked against measurement; in our tests larger cells changed it by up to 0.52 eV, and may change it by more where the two atoms aren't neighbours or leave their sites."}, "notes": ["Two nearby atoms of unlike elements, from among B and Sc, were exchanged in a supercell of 110 atoms that repeats every 10.6 Å, and all atoms were relaxed in the fixed cell.", "Only the neutral defect was calculated, though in a crystal with a gap a charged one may cost less.", "The remaining notes are on the crystal's structure and ground state.", "The gap in r²SCAN is typically 20 to 30% too narrow, by our tests."], "caution": "Some of these results are doubtful; see the notes after them.", "values": {"energy_to_exchange_two_nearby_atoms_eV": 3.41}, "structure": {"cell": {"a": 4.763, "c": 15.302}, "sites": [["Sc", "6b", 0, 0, 0], ["B", "6a", 0, 0, 0.25], ["O", "18e", 0.2893, 0, 0.25]], "relaxed_in": "r²SCAN", "starting_structure": "a measured one from the Crystallography Open Database"}, "ground_state": {"method": "r²SCAN", "program": "dft", "energy_above_hull_meV_per_atom": 0, "magnetic_order": "none"}, "notes_on_the_results": {"notes": ["The pair is B–Sc (3.03 Å), whose exchange takes 3.41 eV.", "The exchanged Sc ends 1.0 Å and the exchanged B ends 1.3 Å from the site that it was given, so the energy is that of what the swap turns into, and not of a plain pair of antisites. The distances that shorten by 0.4 Å or more, to under 3.6 Å, are 1 Sc–Sc from 3.83 to 3.00 Å, 3 B–O from 2.13 to 1.38 Å, 2 O–Sc from 3.07 to 2.16 Å, 1 O–Sc from 3.07 to 2.28 Å, 3 B–Sc from 3.75 to 3.05 Å, 1 B–Sc from 3.75 to 3.13 Å and 16 more, which may include new bonds. In all, 1 B and 1 Sc move by 1.0 to 1.3 Å.", "The crystal's gap in r²SCAN is 4.81 eV, and the swap leaves 2.0 electrons in it, about 0.4 eV above the valence band. Further filled levels lie up to about 0.2 eV above the valence band.", "A learned potential (PET-OMat) gave DFT its first guess, and found no other low minimum by pushing the atoms around this pair, leaving aside any in which it goes back."]}, "run_times": {"this_property": ["The learned potential PET-OMat, relaxations of a supercell with an antisite pair (110 atoms, 1 defect position): 2.7 min on 16 vCPUs (AMD EPYC).", "r²SCAN relaxation in a fixed cell, 2 runs (110 atoms, 8 k-points): 50 s (5 steps) and 66 s (6 steps) on 16 vCPUs (AMD EPYC).", "r²SCAN single point, 3 runs (110 atoms): from 49 s (8 k-points, spin-polarised) to 64 s (18 k-points) on 16 vCPUs (AMD EPYC), summing to 2.7 min.", "r²SCAN single point, 2 runs (10 atoms): 9 s (88 k-points) and 17 s (198 k-points) on 4 vCPUs (AMD EPYC).", "Together these used 2.0 vCPU-hours.", "Its runs, timed or not, include those on the perfect crystal."]}}